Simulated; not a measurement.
{"material": "amorphous SiO₂", "defect": "Fe in place of Si", "method": "These results are calculated by density functional theory, in the hybrid HSE06 unless a key names another functional. The film is modelled by 6 periodic cells, with no surface, which were chosen from 12 for a low energy, a wide gap and few dangling bonds. First the learned potential PET-MAD-S 1.6 quenched them from the melt at about 80 K/ps, with springs to keep hot anions from pairing. r²SCAN then aged each by keeping whichever of over 100 local disturbances lowered it, and r²SCAN+rVV10 relaxed it to zero stress. Plain r²SCAN then relaxed its atoms once more. Each site is a random Si atom of a cell. The film only relaxes about the defect, and isn't melted or annealed with it, so an impurity that was there during growth may be bonded otherwise. Our plane-wave PAW DFT code relaxed each charge at fixed volume and spin, first in r²SCAN (500 eV) from distorted starts and from the neighbouring charges' structures, and then in HSE06 (450 eV) from the best of those, at the k-point (¼, ¼, ¼), with Γ too for the band edges. Spin–orbit coupling and zero-point motion are left out. Charged cells have Kumagai and Oba's correction, and vertical levels that of Gake et al., both in our own code, with the film's dielectric constants from perturbation theory in r²SCAN, at Γ in one to three of its cells.", "known_error": "In our tests, mostly on vacancies, H and main-group guests in oxides and nitrides, a site's thermodynamic level in HSE06 moved by 0.05 eV in VASP at the same structures (root mean square), by 0.2 in a cell four times as large, and by 0.2 with 60% more starts, which moved a mean of six sites by 0.1. Most hardly moved, and a few by 1 eV or more. Those starts moved HSE06's vertical levels by 0.4 eV, and formation energies in both HSE06 and r²SCAN by 0.2, apart from two sites in Si₃N₄. Where we compared them, HSE06's gaps of such cells lay from about 1.5 eV under measured ones (SiO₂ and AlN) to about 1 over (Nb₂O₅), so whether a level near an edge is in a real film's gap isn't settled.", "check_against_measurements": "In HSE06, eleven vertical levels in amorphous oxides were 0.9 eV from measured absorption, photoemission and detrapping energies (root mean square), which misses our bar of 0.6, though an absorption also has the attraction that these leave out. The error in a change was 1.2 eV, against 2.1 for predicting none. HSE06's thermodynamic levels in two silicate glasses failed against redox potentials in melts: under 80% of pairs were in order, and changes were worse than predicting none. A melt compensates each charge and these cells don't, and the errors follow the defect's charge, by about 1 eV for each unit.", "warnings": ["Some of these results are doubtful; see the notes after them."], "definitions": "A level is the Fermi level at which two relaxed charges are equal in energy, whatever barrier lies between them. A vertical level keeps the atoms of its first charge, and has no attraction between electron and hole. Each method's edges are its own highest filled and lowest empty levels of the same cell with nothing added. They can be tail states, and they and the film's own traps can lie on the miscoordinated atoms that a fast quench leaves. U is the level at which a charge gains an electron less that at which it loses one. It is given only at sites where every carrier is on or beside the defect, and the spin on the Fe changes in both steps with no bond between anions made or broken, so its mean needn't be the difference of the mean levels. A carrier counts as spread if under about half of it lies in a sphere of 15 atoms' volume. So small a cell can't hold a shallow, hydrogen-like state. A state with no unpaired electron is spin-restricted. Each method has its own state of each charge, which is the lowest that it found, except that one with a spread carrier has to be 0.7 eV lower to count, and one with a carrier trapped elsewhere 0.5 eV. Charges that weren't tried can be lower, as the film itself can trap further carriers. A bond is any contact within 0.45 Å of the covalent radii's sum that no third atom bridges at over 80°. Formation energies have the Fermi level at the method's own valence edge, and exchange atoms with bcc Fe and Si. They leave out what the glass itself gained, where undoing the defect shows a gain. If the Fe held all the change, its formal valence would be the charge plus 4. An atom's spin or share is that in its Voronoi cell.", "charges_tried": ["+1", "0", "−1", "−2"], "charges_left_out_as_too_large_for_the_cell": ["−3"], "site": "3 of 6", "place_angstrom": [9.55, 11.15, 9.48], "bonds_of_the_Si_that_was_there_in_r2scan": "O at 1.59, O at 1.61, O at 1.62, O at 1.64 Å", "the_host_cells_atoms_by_number_of_bonds_in_r2scan": {"O": {"2": 72}, "Si": {"4": 36}}, "structure_before_relaxing_made_from_the_r2scan_host": {"lattice_angstrom": [[11.573, 0.278, -0.173], [0.278, 11.647, -0.398], [-0.173, -0.398, 12.012]], "positions_angstrom": {"O1": [11.55, 1.8, 0.83], "O2": [6.22, 11.76, 7.34], "O3": [9.06, 4.94, 7.55], "O4": [9.46, 1.67, 4.5], "O5": [2.82, 9.29, 10.07], "O6": [7.83, 0.16, 9.58], "O7": [5.97, 9.45, 3.18], "O8": [5.04, 8.09, 9.3], "O9": [9.36, 8.62, 0.98], "O10": [10.92, 0.62, 6.37], "O11": [7.13, 5.08, 9.16], "O12": [0.29, 8.32, 0.13], "O13": [6.18, 2.17, 6.28], "O14": [11.46, 4.52, 8.47], "O15": [6.84, 6.25, 6.73], "O16": [9.42, 6.23, 2.07], "O17": [9.95, 2.42, 8.13], "O18": [7.97, 3.73, 5.26], "O19": [4.25, 6.67, 6.3], "O20": [4.4, 7.66, 2.12], "O21": [3.64, 11.32, 11.55], "O22": [7.16, 9.54, 8.37], "O23": [1.06, 10.72, 11.32], "O24": [9.03, 8.34, 3.58], "O25": [0.81, 1.28, 8.5], "O26": [10.84, 4.31, 1.14], "O27": [2.21, 3.88, 9.85], "O28": [11.27, 8.5, 5.04], "O29": [9.69, 3.98, 3.41], "O30": [7.28, 8.12, 10.61], "O31": [9.84, 0.25, 11.17], "O32": [7.1, 7.46, 2.0], "O33": [9.38, 9.54, 9.69], "O34": [6.67, 11.41, 4.75], "O35": [1.03, 6.26, 1.43], "O36": [5.77, 2.05, 1.22], "O37": [2.91, 9.65, 0.79], "O38": [0.55, 5.64, 10.83], "O39": [10.62, 11.47, 8.32], "O40": [3.7, 2.53, 2.79], "O41": [3.81, 9.52, 7.5], "O42": [4.88, 0.26, 3.14], "O43": [10.87, 10.9, 0.81], "O44": [11.3, 9.16, 2.58], "O45": [2.97, 0.24, 9.46], "O46": [2.83, 4.79, 7.46], "O47": [3.2, 2.32, 7.94], "O48": [2.83, 7.27, -0.07], "O49": [8.33, 0.5, 6.56], "O50": [5.54, 6.06, 10.92], "O51": [5.14, 8.74, -0.09], "O52": [2.07, 9.24, 5.57], "O53": [10.55, 3.68, 5.95], "O54": [6.18, 2.53, 3.71], "O55": [4.28, 10.4, 4.9], "O56": [2.76, 7.27, 8.41], "O57": [4.34, 1.89, 10.96], "O58": [8.51, 7.28, 8.47], "O59": [1.81, 7.33, 3.75], "O60": [1.57, 6.69, 6.22], "O61": [5.64, 11.17, 9.85], "O62": [9.91, 10.68, 4.3], "O63": [0.06, 3.0, 11.02], "O64": [4.72, 4.18, 9.17], "O65": [2.75, 4.99, 2.92], "O66": [5.87, 7.0, 4.3], "O67": [11.7, 5.56, 3.37], "O68": [1.82, 3.33, 1.11], "O69": [5.49, 4.56, 5.28], "O70": [2.43, 0.01, 6.89], "O71": [6.23, 3.59, 11.29], "O72": [4.28, 4.17, 0.85], "Si73": [10.28, 3.91, 7.55], "Si74": [2.54, 10.13, 11.44], "Si75": [1.23, 6.99, 0.02], "Si76": [10.85, 9.31, 1.02], "Si77": [2.36, 0.97, 8.18], "Si78": [3.82, 8.29, 0.74], "Si79": [5.73, 7.65, 10.69], "Si80": [1.28, 7.89, 5.18], "Si81": [9.57, 0.42, 5.51], "Si82": [10.37, 9.19, 3.91], "Si83": [8.11, 8.6, 9.3], "Si84": [7.85, 5.89, 7.96], "Si85": [3.59, 8.6, 8.82], "Si86": [5.63, 6.13, 5.65], "Si87": [6.75, 11.07, 8.69], "Si88": [8.7, 7.67, 2.13], "Si89": [5.91, 4.7, 10.13], "Si90": [0.65, 4.19, 10.08], "Si91": [2.87, 6.34, 7.09], "Si92": [5.47, 10.8, 3.89], "Si93": [10.89, 1.11, 7.92], "Si94": [5.82, 7.87, 2.92], "Si95": [3.24, 10.19, 6.12], "Si96": [6.72, 0.65, 6.44], "Si97": [4.03, 0.35, 10.66], "Si98": [0.32, 3.05, 0.6], "Si99": [9.45, 3.27, 4.8], "Si100": [10.43, 5.05, 2.49], "Si101": [5.29, 3.13, 0.09], "Si102": [1.47, 5.98, 2.95], "Si103": [3.26, 3.78, 8.63], "Si104": [3.12, 3.77, 1.92], "Si105": [5.14, 1.8, 2.71], "Si106": [6.44, 3.27, 5.12], "Si107": [11.2, 0.36, 0.21], "Fe108": [9.55, 11.15, 9.48]}}, "gap_in_hse06_ev": 7.48, "gap_in_r2scan_ev": 6.37, "levels": [{"charges": "+1/0", "above_valence_edge_in_hse06_ev": 0.59, "below_conduction_edge_in_hse06_ev": 6.89, "above_valence_edge_in_r2scan_ev": 0.34}, {"charges": "0/−1", "above_valence_edge_in_hse06_ev": 2.55, "below_conduction_edge_in_hse06_ev": 4.93, "above_valence_edge_in_r2scan_ev": 2.34}, {"charges": "−1/−2", "above_valence_edge_in_hse06_ev": 7.09, "below_conduction_edge_in_hse06_ev": 0.39, "above_valence_edge_in_r2scan_ev": 6.43}], "vertical_levels": [{"from_charge": "+1", "to_charge": "0", "above_valence_edge_in_hse06_ev": 1.92, "below_conduction_edge_in_hse06_ev": 5.56}, {"from_charge": "0", "to_charge": "+1", "above_valence_edge_in_hse06_ev": -0.41, "below_conduction_edge_in_hse06_ev": 7.89, "notes_on_hse06": ["Here it lies within the valence band."]}, {"from_charge": "0", "to_charge": "−1", "above_valence_edge_in_hse06_ev": 4.09, "below_conduction_edge_in_hse06_ev": 3.39}, {"from_charge": "−1", "to_charge": "0", "above_valence_edge_in_hse06_ev": 1.34, "below_conduction_edge_in_hse06_ev": 6.14}, {"from_charge": "−1", "to_charge": "−2", "above_valence_edge_in_hse06_ev": 8.4, "below_conduction_edge_in_hse06_ev": -0.92, "notes_on_hse06": ["Here it lies within the conduction band."]}, {"from_charge": "−2", "to_charge": "−1", "above_valence_edge_in_hse06_ev": 5.74, "below_conduction_edge_in_hse06_ev": 1.74}], "u_by_charge_in_hse06_ev": {"0": 1.97, "−1": 4.53}, "states_in_hse06": [{"charge": "+1", "unpaired_electrons": 3, "carriers": "on or beside the defect", "lowest_of_the_charges_tried_at_fermi_levels": "below 0.59 eV", "formation_energy_in_r2scan_ev": 5.95, "correction_included_in_hse06_ev": 0.46, "bonds_of_the_added_Fe": "O at 1.68, O at 1.68, O at 1.69, O at 1.72 Å", "atoms_with_most_spin": [{"atom": "Fe108", "spin": 2.66}, {"atom": "O31", "spin": 0.18, "from_the_added_atom_angstrom": 1.7, "bonds": "Si at 1.66, Fe at 1.69 Å"}, {"atom": "O33", "spin": 0.11, "from_the_added_atom_angstrom": 1.7, "bonds": "Si at 1.66, Fe at 1.72 Å"}], "other_minima": [{"uncorrected_energy_over_this_in_hse06_ev": 0.53, "unpaired_electrons": 1}, {"uncorrected_energy_over_this_in_hse06_ev": 0.57, "unpaired_electrons": 1}], "unpaired_electrons_tried_in_either_method": [1, 3], "starts": {"HSE06": 7, "r²SCAN": 12}, "largest_force_ev_per_angstrom": 0.021, "relaxed_positions_of_atoms_that_moved_over_0.15_angstrom": {"O2": [6.45, 11.83, 7.44], "O4": [9.61, 1.8, 4.4], "O6": [7.91, 0.04, 9.85], "O16": [9.5, 6.33, 1.99], "O18": [7.96, 3.62, 5.4], "O23": [1.2, 10.75, 11.41], "O24": [9.06, 8.46, 3.48], "O25": [0.8, 1.11, 8.62], "O26": [10.8, 4.24, 1.29], "O28": [11.29, 8.6, 4.89], "O29": [9.55, 4.26, 3.56], "O31": [10.31, 0.52, 10.77], "O33": [9.4, 9.34, 9.72], "O39": [10.53, 11.32, 8.06], "O43": [10.66, 10.93, 0.38], "O44": [11.26, 9.43, 2.42], "O49": [8.38, 0.69, 6.44], "Si76": [10.79, 9.38, 0.87], "Si81": [9.63, 0.54, 5.4], "Si82": [10.38, 9.33, 3.78], "Si83": [8.06, 8.46, 9.29], "Si107": [11.31, 0.42, 0.12], "Fe108": [9.72, 11.01, 9.5]}}, {"charge": "0", "unpaired_electrons": 4, "carriers": "on or beside the defect", "lowest_of_the_charges_tried_at_fermi_levels": "above 0.59 eV and below 2.55 eV", "formation_energy_in_r2scan_ev": 6.29, "bonds_of_the_added_Fe": "O at 1.73, O at 1.75, O at 1.75, O at 1.78 Å", "atoms_with_most_spin": [{"atom": "Fe108", "spin": 3.38}, {"atom": "O6", "spin": 0.16, "from_the_added_atom_angstrom": 1.8, "bonds": "Si at 1.62, Fe at 1.75 Å"}, {"atom": "O33", "spin": 0.15, "from_the_added_atom_angstrom": 1.8, "bonds": "Si at 1.62, Fe at 1.78 Å"}, {"atom": "O31", "spin": 0.13, "from_the_added_atom_angstrom": 1.7, "bonds": "Si at 1.63, Fe at 1.73 Å"}], "unpaired_electrons_tried_in_either_method": [0, 2, 4], "starts": {"HSE06": 1, "r²SCAN": 13}, "largest_force_ev_per_angstrom": 0.023, "relaxed_positions_of_atoms_that_moved_over_0.15_angstrom": {"O3": [8.96, 4.8, 7.6], "O4": [9.33, 1.68, 4.61], "O6": [7.71, 0.11, 9.82], "O13": [6.36, 2.21, 6.33], "O18": [7.97, 3.86, 5.15], "O25": [0.89, 1.42, 8.36], "O29": [9.85, 3.87, 3.42], "O31": [9.97, 0.61, 11.03], "O33": [9.43, 9.39, 9.54], "O39": [10.96, 11.37, 8.31], "O43": [10.66, 10.88, 0.52], "O44": [11.27, 9.33, 2.47], "O49": [8.36, 0.39, 6.67], "O61": [5.52, 11.04, 9.83]}}, {"charge": "−1", "unpaired_electrons": 5, "carriers": "on or beside the defect", "lowest_of_the_charges_tried_at_fermi_levels": "above 2.55 eV and below 7.09 eV", "formation_energy_in_r2scan_ev": 8.63, "correction_included_in_hse06_ev": 0.38, "bonds_of_the_added_Fe": "O at 1.82, O at 1.84, O at 1.85, O at 1.88 Å", "atoms_with_most_spin": [{"atom": "Fe108", "spin": 4.23}, {"atom": "O31", "spin": 0.19, "from_the_added_atom_angstrom": 1.8, "bonds": "Si at 1.57, Fe at 1.82 Å"}, {"atom": "O6", "spin": 0.18, "from_the_added_atom_angstrom": 1.8, "bonds": "Si at 1.58, Fe at 1.85 Å"}, {"atom": "O39", "spin": 0.17, "from_the_added_atom_angstrom": 1.8, "bonds": "Si at 1.57, Fe at 1.84 Å"}], "unpaired_electrons_tried_in_either_method": [1, 3, 5], "starts": {"HSE06": 1, "r²SCAN": 17}, "largest_force_ev_per_angstrom": 0.034, "relaxed_positions_of_atoms_that_moved_over_0.15_angstrom": {"O1": [11.76, 1.8, 0.97], "O2": [6.2, 11.61, 7.25], "O6": [7.67, 0.32, 9.57], "O25": [0.87, 1.51, 8.26], "O31": [9.92, 0.57, 11.28], "O33": [9.42, 9.37, 9.86], "O39": [10.94, 11.49, 8.27], "O45": [2.85, 0.34, 9.48], "O61": [5.5, 11.12, 9.74]}}, {"charge": "−2", "unpaired_electrons": 4, "carriers": "on or beside the defect", "lowest_of_the_charges_tried_at_fermi_levels": "above 7.09 eV", "formation_energy_in_r2scan_ev": 15.05, "correction_included_in_hse06_ev": 1.63, "bonds_of_the_added_Fe": "O at 1.94, O at 1.95, O at 1.97, O at 1.99 Å", "atoms_with_most_spin": [{"atom": "Fe108", "spin": 3.68}], "unpaired_electrons_tried_in_either_method": [0, 2, 4], "starts": {"HSE06": 1, "r²SCAN": 15}, "largest_force_ev_per_angstrom": 0.033, "relaxed_positions_of_atoms_that_moved_over_0.15_angstrom": {"O1": [11.83, 1.75, 1.02], "O3": [8.97, 4.83, 7.6], "O6": [7.58, 0.27, 9.88], "O25": [0.9, 1.6, 8.15], "O28": [11.31, 8.59, 4.93], "O30": [7.26, 7.96, 10.61], "O31": [10.05, 0.87, 11.18], "O33": [9.49, 9.25, 9.88], "O39": [11.19, 11.45, 8.31], "O43": [10.71, 10.97, 0.61], "O44": [11.28, 9.3, 2.45], "O45": [2.81, 0.39, 9.47], "O47": [3.37, 2.36, 7.88], "O61": [5.39, 11.0, 9.7], "Si76": [10.79, 9.4, 0.88], "Si77": [2.4, 1.08, 8.08], "Si93": [11.04, 1.09, 7.86], "Si107": [11.17, 0.51, 0.14]}}], "notes_on_the_results": {"warnings": ["HSE06 often shares a hole between two O in silica, as at five of our six sites of Al there, where spin resonance finds it on one."]}}